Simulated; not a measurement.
{"formula": "TaFe2Ir", "space_group": "P4/mmm", "property": "relaxed structure and formation energy", "method": {"name": "r²SCAN", "program": "dft", "known_error": "On magnetic metals in our tests, it missed measured formation enthalpies by 0.08 eV per atom and volumes by 2% on average. Its competing phases and elements may have used any of our builds. Put on one zero, their energies agreed within 0.13 meV per atom in nine of ten, but about one magnetic run in fifty ended in another state."}, "notes": ["A learned potential took the relaxation's first steps, and DFT finished it. No distortion of lower symmetry was looked for, except any that an order of spins or orbitals brings, so the crystal may be unstable against one.", "The values with spin–orbit coupling rest on a further run, with no atom moved and the spins started along c. All the others leave it out.", "The hull is built from a list of measured and predicted phases of these elements, in the same method. Most of those were relaxed by a learned potential and then loosely by DFT, which in a few left the potential's cell as it was.", "In our tests the cohesive energies of 22 transition metals missed by 0.4 eV per atom on average, and a compound carries its elements' errors in proportion.", "The states at the Fermi level are averaged over about 0.1 eV.", "The formation energy is relative to bcc Ta, ferromagnetic bcc Fe and fcc Ir.", "Our list of phases has no other structure of this formula, so none was compared.", "r²SCAN puts the magnetic metals Cr, Fe and Co too low in energy beside many of their compounds, so one that has been made can seem unstable, most of all where that element is among its competing phases. In our tests, the formation energies of CoSb, Co₂P, Zr₂Co, HfCo₂, FeGe, FeSi and Cr₃Si lay about 0.1 to 0.2 eV per atom above measured ones, but those of Pt's alloys with Cr or Fe (CrPt₃, FePt, FePt₃ and Fe₃Pt) lay about as far below.", "r²SCAN can give a metal moments that are too large, or that the real one lacks, and can choose the wrong order."], "values": {"formation_energy_eV_per_atom": -0.225, "energy_above_hull_meV_per_atom": 101, "cohesive_energy_eV_per_atom": 6.33, "band_gap_eV": 0.0, "states_at_fermi_level_per_eV_per_atom": 0.59, "unenhanced_sommerfeld_coefficient_mJ_per_K2_per_mol_of_atoms": 1.4, "density_g_per_cm3": 14.76, "volume_Å3_per_atom": 13.64, "magnetic_order": "antiferromagnetic", "kind_of_order_is_decided_in_this_method": true, "net_moment_μB_per_formula_unit": 0.0, "formation_energy_with_spin_orbit_eV_per_atom": -0.231, "band_gap_with_spin_orbit_eV": 0.0, "states_at_fermi_level_with_spin_orbit_per_eV_per_atom": 0.62, "dimensions_of_bonding": 3, "is_polar": false, "nearest_neighbours_Å": {"Fe–Ir": 2.66, "Ta–Fe": 2.66}, "neighbours": {"Ta": "8 Fe at 2.66 Å and 4 Ir at 2.73 Å [cuboctahedron]", "Fe": "4 Ta at 2.66 Å, 4 Ir at 2.66 Å and 4 Fe at 2.73 Å [cuboctahedron]", "Ir": "8 Fe at 2.66 Å and 4 Ta at 2.73 Å [cuboctahedron]"}, "shortest_distances_of_other_pairs_Å": {"Ta–Ta": 3.66, "Ir–Ir": 3.66}, "lowest_mixture_of_other_formulas": [{"formula": "TaIr", "space_group": "Cmcm", "share_of_atoms": 0.5, "formation_energy_eV_per_atom": -0.652, "structure_is_by_analogy": true}, {"formula": "Fe", "share_of_atoms": 0.5}], "energy_above_that_mixture_meV_per_atom": 101}, "structure": {"cell": {"a": 3.861, "c": 3.66}, "sites": [["Ta", "1a", 0, 0, 0], ["Fe", "2e", 0, 0.5, 0.5], ["Ir", "1c", 0.5, 0.5, 0]], "relaxed_in": "r²SCAN", "before_relaxation": {"source": "a calculated one from the Alexandria database", "space_group": "P4/mmm", "cell": {"a": 3.8, "c": 3.797}, "sites": [["Ta", "1a", 0, 0, 0], ["Fe", "2e", 0, 0.5, 0.5], ["Ir", "1c", 0.5, 0.5, 0]]}}, "notes_on_the_results": {"notes": ["The TaIr in the mixture lies 11 meV per atom below a measured form, which is in space group Pmma (COD 1523600)."]}, "run_times": {"relaxation_and_ground_state": ["The learned potential PET-OMat, first guess at the structure, which DFT may not use (4 atoms): 7 s on 4 vCPUs (AMD EPYC).", "r²SCAN single point, 7 runs (4 atoms, spin-polarised): from 7 s (150 k-points) to 17 s (588 k-points, light settings) on 4 vCPUs (AMD EPYC), summing to 95 s.", "r²SCAN relaxation (4 atoms, 686 k-points, spin-polarised, 7 steps): 14 s on 4 vCPUs (AMD EPYC).", "r²SCAN relaxation, 3 runs (4 atoms, spin-polarised): from 8 s (686 k-points, 7 steps) to 23 s (3,744 k-points, 6 steps) on 16 vCPUs (AMD EPYC), summing to 48 s.", "r²SCAN single point, 22 runs (light settings): from 5 s (4 atoms, 588 k-points) to 20 s (16 atoms, 192 k-points, spin-polarised) on 4 vCPUs (AMD EPYC), summing to 4.4 min.", "r²SCAN single point (16 atoms, 160 k-points, spin-polarised, light settings): 11 s on 16 vCPUs (AMD EPYC).", "r²SCAN single point with band energies (4 atoms, 3,744 k-points, bands at 618 k-points, spin-polarised): 16 s on 16 vCPUs (AMD EPYC).", "r²SCAN single point with density of states (4 atoms, 2,662 k-points, spin-polarised): 15 s on 16 vCPUs (AMD EPYC).", "r²SCAN+SOC single point with density of states (4 atoms, 2,662 k-points): 18 s on 16 vCPUs (AMD EPYC).", "Together these used 54 vCPU-minutes."]}}